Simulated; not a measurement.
{"material": "amorphous Al₀.₈Hf₀.₂O₁.₆ on monolayer MoSe₂", "family": "amorphous insulators on monolayer channels", "design": {"channel": "MoSe2", "host": "Al", "guest": "Hf", "share": 0.2, "nitrogen": 0}, "what": "one cell of amorphous Al₀.₈Hf₀.₂O₁.₆", "formula": "Al36Hf9O72", "method": "Quenched from the melt with the learned potential PET-MAD, which also gave the vibrations, and relaxed with its cell in r²SCAN (our DFT code). The gap with vibrations is from one snapshot, so its difference from the gap at rest is noisy. A gap is at Γ. It passes over one filled level for every 20 anions, and up to as many empty ones that are spread over fewer than ten atoms. Our DFT code is version 0.2.0, and VASP is version 6.6.1, in our patched build r10. PET-MAD gives forces in two ways, as the gradient of its energy and by a quicker direct prediction, which needn't agree with it. This cell was quenched with the gradient, and the glasses in the method's own check against measurements with the direct forces. The optical permittivity is from r²SCAN in VASP.", "check_against_measurements": {"summary": "This method failed its check, against 20 barriers for holes by photoemission on MoS₂ and WS₂ of one or more layers. A change of insulator was 1.31 eV off (root mean square), where 0.5 was allowed and predicting no change gives 1.28. The values were 1.0 eV off, and the worst, one each of TiO₂ and ZnO, 2.5 eV. Three changes of channel on silica were 0.95 eV off, against 0.57. Six conduction edges by internal photoemission were from 0.4 eV too low to 1.4 eV too high. These figures are from before hydrogen was tethered to the anions in the melt. The channel's gap, which the barrier for electrons subtracts, is unchecked, as are the density, the permittivity and the bonds.", "properties": {}}, "caveats": ["By our own rule, a cell is partly crystallised if its cations' strongest Bragg peak is over half a perfect crystal's. Glassy ones have 0.15 to 0.4 of it, and some lie between.", "The hybrid's gaps of these glasses can miss those of real films by about 2 eV either way. Silica's is 9.9 eV against a measured 8.9 (Afanas'ev and Stesmans, 2000)."], "quench_ps": 13.8, "partly_crystallised": false, "density_g_cm3": 4.587, "optical_permittivity_zz": 3.053, "gap_ev": {"r2scan": 4.734, "hse06": 5.803, "dielectric_dependent_pbe0": 7.321, "dielectric_dependent_pbe0_with_vibrations": 7.048}, "cations": {"Al": {"anions_around": 4.583, "median_bond_angstrom": 1.822}, "Hf": {"anions_around": 6.556, "median_bond_angstrom": 2.094}}, "largest_force_left_ev_angstrom": 0.025, "structure_from_learned_potential": {"lattice_angstrom": [[11.145, 0.0, 0.0], [0.0, 11.145, 0.0], [0.0, 0.0, 11.145]], "sites_fractional": [["O", 0.4598, 0.8752, 0.2127], ["O", 0.2553, 0.3127, 0.5734], ["O", 0.7921, 0.3144, 0.5493], ["O", 0.6967, 0.264, 0.1114], ["Al", 0.2619, 0.1557, 0.6423], ["O", 0.6795, 0.6316, 0.8983], ["O", 0.8128, 0.151, 0.3238], ["Al", 0.2662, 0.6805, 0.4577], ["Al", 0.5126, 0.2208, 0.7746], ["Al", 0.5275, 0.5699, 0.4131], ["O", 0.8823, 0.7294, 0.0008], ["Al", 0.1557, 0.9672, 0.4323], ["Al", 0.3, 0.3409, 0.1495], ["O", 0.1913, 0.2117, 0.7768], ["Al", 0.7572, 0.7655, 0.3422], ["O", 0.4616, 0.3181, 0.16], ["Al", 0.9555, 0.1167, 0.3868], ["Al", 0.8072, 0.717, 0.8577], ["Al", 0.0749, 0.1744, 0.1306], ["Al", 0.5828, 0.6154, 0.7731], ["O", 0.2318, 0.4653, 0.217], ["O", 0.6609, 0.2383, 0.7015], ["O", 0.594, 0.1576, 0.8993], ["O", 0.6204, 0.7526, 0.6982], ["Al", 0.5228, 0.863, 0.7492], ["Al", 0.117, 0.3621, 0.7832], ["O", 0.583, 0.2585, 0.4158], ["O", 0.2366, 0.7969, 0.7558], ["O", 0.5157, 0.4771, 0.2862], ["O", 0.5541, 0.4373, 0.9615], ["O", 0.2595, 0.815, 0.0907], ["Al", 0.5076, 0.4846, 0.1187], ["O", 0.956, 0.3488, 0.7139], ["Hf", 0.9489, 0.9062, 0.0094], ["Hf", 0.4056, 0.9189, 0.0286], ["O", 0.0435, 0.9192, 0.8687], ["Al", 0.1068, 0.5282, 0.2892], ["Al", 0.4773, 0.7293, 0.2548], ["O", 0.3999, 0.2547, 0.904], ["O", 0.4461, 0.8403, 0.878], ["O", 0.1714, 0.6589, 0.3395], ["O", 0.1873, 0.6348, 0.94], ["O", 0.0009, 0.9735, 0.4226], ["O", 0.2754, 0.4292, 0.7807], ["O", 0.0748, 0.0208, 0.0927], ["Al", 0.8172, 0.2686, 0.2079], ["Hf", 0.1644, 0.2712, 0.4199], ["O", 0.5878, 0.9735, 0.0245], ["O", 0.2786, 0.0231, 0.9283], ["O", 0.8367, 0.4406, 0.9388], ["O", 0.3152, 0.2821, 0.3184], ["O", 0.6184, 0.6892, 0.3137], ["Hf", 0.5466, 0.18, 0.0739], ["Al", 0.1888, 0.9373, 0.8279], ["Hf", 0.2416, 0.6162, 0.7772], ["O", 0.848, 0.1974, 0.858], ["Hf", 0.2473, 0.6131, 0.0974], ["O", 0.4396, 0.8948, 0.6168], ["O", 0.088, 0.5268, 0.7384], ["O", 0.8083, 0.0145, 0.0351], ["O", 0.6593, 0.5251, 0.6657], ["Al", 0.9202, 0.3112, 0.9504], ["Al", 0.9089, 0.3806, 0.4562], ["O", 0.8009, 0.8751, 0.8227], ["Al", 0.8353, 0.2342, 0.6896], ["O", 0.4458, 0.0503, 0.412], ["O", 0.2071, 0.1055, 0.4944], ["O", 0.8359, 0.0669, 0.6729], ["O", 0.682, 0.5312, 0.448], ["O", 0.4778, 0.369, 0.7129], ["O", 0.429, 0.1389, 0.6573], ["O", 0.7766, 0.7673, 0.5041], ["O", 0.3955, 0.0775, 0.1314], ["O", 0.4312, 0.5848, 0.8061], ["Al", 0.9425, 0.5096, 0.6939], ["Al", 0.7338, 0.5274, 0.2824], ["Al", 0.9398, 0.681, 0.1447], ["Al", 0.3924, 0.0066, 0.2758], ["O", 0.0588, 0.4236, 0.3926], ["O", 0.0717, 0.3323, 0.9279], ["Al", 0.4999, 0.033, 0.5562], ["Al", 0.4117, 0.4252, 0.8797], ["O", 0.6182, 0.9871, 0.7297], ["Al", 0.6911, 0.9714, 0.1452], ["O", 0.4586, 0.4422, 0.4958], ["Al", 0.1521, 0.9011, 0.1701], ["O", 0.2852, 0.5862, 0.5872], ["O", 0.2333, 0.9607, 0.2917], ["O", 0.0723, 0.1742, 0.2868], ["Al", 0.4637, 0.3361, 0.3413], ["Hf", 0.6225, 0.3669, 0.5779], ["O", 0.6568, 0.0176, 0.5019], ["Al", 0.6573, 0.1205, 0.3745], ["O", 0.0178, 0.8187, 0.1601], ["O", 0.4135, 0.6825, 0.3972], ["Hf", 0.7379, 0.0563, 0.8661], ["O", 0.0543, 0.5778, 0.1486], ["O", 0.2224, 0.0055, 0.6896], ["O", 0.8566, 0.6433, 0.7248], ["O", 0.8977, 0.522, 0.5411], ["Al", 0.2558, 0.1862, 0.9227], ["O", 0.8271, 0.3956, 0.3065], ["O", 0.7632, 0.8832, 0.2458], ["O", 0.9881, 0.2353, 0.4863], ["Al", 0.3499, 0.432, 0.6232], ["O", 0.8445, 0.6487, 0.2701], ["Al", 0.2867, 0.8774, 0.6314], ["Al", 0.7687, 0.6147, 0.575], ["O", 0.937, 0.2493, 0.1032], ["O", 0.6109, 0.0811, 0.2285], ["O", 0.3404, 0.4581, 0.0288], ["Hf", 0.7555, 0.9176, 0.6284], ["O", 0.2143, 0.2286, 0.0758], ["O", 0.4331, 0.6367, 0.135], ["O", 0.6739, 0.5206, 0.1345], ["O", 0.2214, 0.8326, 0.4994], ["Al", 0.7014, 0.4943, 0.9809]]}, "structure_after_r2scan": {"lattice_angstrom": [[11.586, -0.195, -0.02], [-0.195, 11.082, 0.318], [-0.02, 0.318, 10.529]], "sites_fractional": [["O", 0.4176, 0.8854, 0.2598], ["O", 0.2468, 0.3135, 0.5914], ["O", 0.7978, 0.3146, 0.5695], ["O", 0.7108, 0.3094, 0.0909], ["Al", 0.2592, 0.1517, 0.6527], ["O", 0.6837, 0.6187, 0.8999], ["O", 0.8114, 0.1613, 0.3252], ["Al", 0.2829, 0.6828, 0.4424], ["Al", 0.4976, 0.2053, 0.7813], ["Al", 0.5401, 0.571, 0.4035], ["O", 0.8687, 0.7543, 0.0071], ["Al", 0.1497, 0.9746, 0.4133], ["Al", 0.309, 0.3441, 0.1642], ["O", 0.2125, 0.1956, 0.8096], ["Al", 0.7655, 0.7756, 0.3386], ["O", 0.4535, 0.2787, 0.1911], ["Al", 0.9527, 0.1232, 0.3815], ["Al", 0.7992, 0.7257, 0.8621], ["Al", 0.072, 0.2135, 0.1037], ["Al", 0.5853, 0.6109, 0.7717], ["O", 0.199, 0.4476, 0.1904], ["O", 0.6396, 0.2179, 0.7138], ["O", 0.5738, 0.1115, 0.9122], ["O", 0.6031, 0.7512, 0.6837], ["Al", 0.5062, 0.855, 0.7329], ["Al", 0.1375, 0.3438, 0.8012], ["O", 0.5986, 0.2631, 0.4179], ["O", 0.2147, 0.787, 0.7568], ["O", 0.5132, 0.4773, 0.2739], ["O", 0.5642, 0.4195, 0.9696], ["O", 0.258, 0.8061, 0.1062], ["Al", 0.5248, 0.5219, 0.11], ["O", 0.9878, 0.3306, 0.729], ["Hf", 0.9326, 0.9379, 0.0125], ["Hf", 0.4088, 0.8924, 0.045], ["O", 0.0218, 0.9191, 0.8631], ["Al", 0.0968, 0.5216, 0.2782], ["Al", 0.5047, 0.7656, 0.2511], ["O", 0.4126, 0.2492, 0.9231], ["O", 0.4358, 0.8496, 0.8723], ["O", 0.1991, 0.6379, 0.3139], ["O", 0.2109, 0.6228, 0.9605], ["O", 0.0017, 0.9806, 0.4127], ["O", 0.281, 0.4239, 0.7975], ["O", 0.0561, 0.053, 0.0782], ["Al", 0.8228, 0.2812, 0.2015], ["Hf", 0.1622, 0.2809, 0.4214], ["O", 0.576, 0.8631, 0.1079], ["O", 0.2433, 0.9887, 0.963], ["O", 0.8456, 0.4353, 0.89], ["O", 0.3138, 0.3209, 0.3433], ["O", 0.6275, 0.7056, 0.3217], ["Hf", 0.5554, 0.2177, 0.0646], ["Al", 0.1667, 0.9214, 0.8337], ["Hf", 0.2372, 0.6068, 0.7838], ["O", 0.8564, 0.1797, 0.8321], ["Hf", 0.275, 0.6181, 0.1249], ["O", 0.4173, 0.8918, 0.6002], ["O", 0.0869, 0.5213, 0.7676], ["O", 0.7717, 0.0118, 0.0076], ["O", 0.6646, 0.522, 0.6704], ["Al", 0.9229, 0.2985, 0.9188], ["Al", 0.9132, 0.3876, 0.4694], ["O", 0.7713, 0.8778, 0.8003], ["Al", 0.8914, 0.2119, 0.6581], ["O", 0.4329, 0.0922, 0.4016], ["O", 0.199, 0.1106, 0.4906], ["O", 0.8215, 0.0612, 0.6366], ["O", 0.6911, 0.5236, 0.4409], ["O", 0.4762, 0.3634, 0.7229], ["O", 0.4159, 0.132, 0.6605], ["O", 0.7839, 0.7624, 0.5075], ["O", 0.4051, 0.0696, 0.0959], ["O", 0.4399, 0.5791, 0.8108], ["Al", 0.9376, 0.5021, 0.739], ["Al", 0.7568, 0.5316, 0.2824], ["Al", 0.9443, 0.7003, 0.1449], ["Al", 0.3749, 0.0319, 0.2674], ["O", 0.0587, 0.4305, 0.412], ["O", 0.0729, 0.3114, 0.9521], ["Al", 0.49, 0.0359, 0.548], ["Al", 0.4209, 0.4222, 0.8846], ["O", 0.5952, 0.9851, 0.698], ["Al", 0.6858, 0.9655, 0.1418], ["O", 0.4715, 0.4371, 0.4991], ["Al", 0.1589, 0.9299, 0.1269], ["O", 0.2905, 0.5824, 0.5853], ["O", 0.22, 0.9976, 0.2639], ["O", 0.0583, 0.2084, 0.2797], ["Al", 0.4693, 0.3324, 0.3525], ["Hf", 0.6319, 0.3602, 0.5878], ["O", 0.6343, 0.0036, 0.4713], ["Al", 0.6599, 0.1282, 0.3619], ["O", 0.0282, 0.8368, 0.1458], ["O", 0.4272, 0.6765, 0.3906], ["Hf", 0.7199, 0.0646, 0.8238], ["O", 0.0181, 0.5726, 0.1512], ["O", 0.215, 0.9987, 0.694], ["O", 0.8607, 0.6485, 0.7373], ["O", 0.9023, 0.516, 0.5671], ["Al", 0.2848, 0.1515, 0.9627], ["O", 0.8436, 0.402, 0.3071], ["O", 0.7845, 0.9076, 0.2492], ["O", 0.979, 0.2262, 0.5075], ["Al", 0.3556, 0.4307, 0.6245], ["O", 0.8495, 0.6645, 0.2771], ["Al", 0.2701, 0.8744, 0.6254], ["Al", 0.7829, 0.6091, 0.5855], ["O", 0.9188, 0.246, 0.0866], ["O", 0.6232, 0.0966, 0.2018], ["O", 0.3763, 0.4646, 0.0544], ["Hf", 0.7352, 0.9075, 0.6062], ["O", 0.2305, 0.2248, 0.0942], ["O", 0.4508, 0.6685, 0.1257], ["O", 0.6881, 0.5351, 0.1323], ["O", 0.2167, 0.832, 0.4792], ["Al", 0.7174, 0.4666, 0.9833]]}, "run_times": ["r²SCAN and HSE06 on the channel in our DFT code, 2 runs (3 to 12 atoms): 10 to 58 s each on 16 vCPUs (AMD EPYC).", "melt and quench of the film with PET-MAD, 16 runs (155 atoms): 2,540 to 5,944 s each on 4 vCPUs (AMD EPYC).", "relaxation of the sheet on the film with PET-MAD and D3, 16 runs (191 atoms): 430 to 1,486 s each on 4 vCPUs (AMD EPYC, Intel Xeon).", "r²SCAN+rVV10 relaxation of the stack in our DFT code, 16 runs (191 atoms): 97 to 291 s each on 16 vCPUs (AMD EPYC).", "melt, quench and vibrations of the glass with PET-MAD, on its energy's gradient, 6 runs (117 atoms): 4,605 to 6,360 s each on 4 vCPUs (AMD EPYC).", "r²SCAN relaxation of the glass in our DFT code, 6 runs (117 atoms): 74 to 332 s each on 16 vCPUs (AMD EPYC).", "levels of the glass in our DFT code, once with HSE06 and twice with dielectric-dependent PBE0, 6 runs (117 atoms): 200 to 386 s each on 16 vCPUs (AMD EPYC)."]}